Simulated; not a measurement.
{"formula": "Ca2CoNbO6", "space_group": "P2_1/c", "property": "Bader charges", "method": {"name": "r²SCAN+U (U = 2.3 eV on Co), with Bader's analysis of the density", "program": "our DFT code", "known_error": "In our tests on over 100 crystals, our DFT code's and VASP's mean charges of an element differed by 0.01 e in the median, and by about 0.3 e at most, in perchlorates, where our DFT code's match a calculation with all the electrons."}, "notes": ["A Bader charge is not an oxidation state: in a salt it's usually smaller, and in an alloy it also counts how the atoms share the space.", "Our own script averages the atoms' charges, and gives any maximum of the density on a bond between two like atoms of a non-metal or metalloid to those atoms.", "The remaining notes are on the crystal's structure and ground state.", "In a compound of low-spin Fe, Co or Ni without moments, the gap in r²SCAN+U can be too wide as well as too narrow."], "structure": {"cell": {"a": 5.351, "b": 5.419, "c": 9.276, "beta": 124.98}, "sites": [["Ca", "4e", 0.2398, 0.0404, 0.7484], ["Co", "2a", 0, 0, 0], ["Nb", "2d", 0.5, 0, 0.5], ["O", "4e", 0.1682, 0.2147, 0.4623], ["O", "4e", 0.2465, 0.7079, 0.461], ["O", "4e", 0.3198, 0.0164, 0.2459]], "relaxed_in": "r²SCAN+U (U = 2.3 eV on Co)", "starting_structure": "a calculated one from the Alexandria database"}, "values": {"mean_charges_e": {"Ca": 1.61, "Co": 1.57, "Nb": 2.81, "O": -1.26}, "mean_basin_volumes_Å3": {"Ca": 11.2, "Co": 7.1, "Nb": 8.7, "O": 12.0}}, "ground_state": {"method": "r²SCAN+U", "program": "our DFT code", "energy_above_hull_meV_per_atom": 20, "magnetic_order": "none"}, "run_times": {"this_property": ["Our DFT code, r²SCAN+U single point with Bader charges (20 atoms, 200 k-points): 15 s on 16 vCPUs (AMD EPYC)."]}}